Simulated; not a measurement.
{"formula": "Ag2MnAsS4", "space_group": "I-4", "property": "orbital make-up of the electronic states", "method": {"name": "r²SCAN, with Löwdin's projections of the states", "program": "our DFT code", "known_error": "In our tests on 61 crystals, our DFT code and VASP agreed within 0.05 eV on a centre and 1 point on a share nine times in ten, but another choice of orbitals often changes a share by 10 to 60% of itself, and typically moves a centre by 0.1 eV, or by 0.3 for an early metal's d and 0.7 for a metal's p."}, "notes": ["Our DFT code projects the states on free atoms' orbitals, made orthogonal by Löwdin's method, and our own script averages over energy, so counts and shares are approximate.", "A shell's centre is the mean energy of the middle 80% of its filled states, over all its element's atoms, and its marks are the means around their 10% and 90% points. Its count includes its share of the bonds, so a formally empty shell has one too.", "Energies are from the Fermi level, and states are counted down to −12 eV, or −17 for As 4s, As 4p and S 3p. A shell may have gaps between its marks, so its centre is a mean and needn't be a level. Weight in a distant band can pull a mark far out, and the centre too.", "Densities of states are of both spins, and are converged to about 5%, except beside narrow peaks and in dips. Those at the Fermi level are averaged over about 0.1 eV, so beside a steep edge they take in its tail.", "The rest of the states lies in shells that aren't named, such as most elements' outer s, or in no orbital, as between the atoms. Most metals' empty p shells aren't projected on, so their neighbours' counts and shares take in part of that weight.", "The remaining notes are on the crystal's structure and ground state.", "r²SCAN can give a metal moments that are too large, or that the real one lacks, and can choose the wrong order."], "caution": "Some of these results are doubtful; see the notes after them.", "values": {"filled_shells": {"Ag 4d": {"electrons_per_atom": 9.8, "centre_eV": -3.62, "lower_mark_eV": -4.9, "upper_mark_eV": -1.8}, "Mn 3d": {"electrons_per_atom": 5.3, "centre_eV": -2.97, "lower_mark_eV": -4.8, "upper_mark_eV": -1.1}, "As 4s": {"electrons_per_atom": 1.8, "centre_eV": -11.68, "lower_mark_eV": -15.3, "upper_mark_eV": -2.3}, "As 4p": {"electrons_per_atom": 2.6, "centre_eV": null, "lower_mark_eV": null, "upper_mark_eV": -2.7}, "S 3p": {"electrons_per_atom": 4.8, "centre_eV": -3.65, "lower_mark_eV": -5.9, "upper_mark_eV": -1.0}}, "states_at_the_fermi_level_per_eV_per_atom": 0.019, "mean_states_per_eV_per_atom_in_ranges_from_the_fermi_level": {"−1.5 to 0 eV": 0.51, "−0.3 to 0 eV": 0.38, "0 to 0.3 eV": 0.02, "0 to 1.5 eV": 0.11}, "shares_at_the_fermi_level_percent": {"S 3p": 59, "As 4s": 17, "Mn 3d": 10, "Ag 4d": 7, "As 4p": 1, "the rest": 6}, "states_at_the_fermi_level_per_eV_per_atom_of_its_element": {"Ag 4d": 0.005, "Mn 3d": 0.015, "As 4s": 0.026, "As 4p": 0.001, "S 3p": 0.023}}, "structure": {"cell": {"a": 5.769, "c": 10.862}, "sites": [["Ag", "2a", 0, 0, 0], ["Ag", "2c", 0, 0.5, 0.25], ["Mn", "2b", 0, 0, 0.5], ["As", "2d", 0, 0.5, 0.75], ["S", "8g", 0.2209, 0.2527, 0.625]], "relaxed_in": "r²SCAN", "starting_structure": "a calculated one from the Alexandria database"}, "ground_state": {"method": "r²SCAN", "program": "our DFT code", "energy_above_hull_meV_per_atom": 89, "magnetic_order": "ferromagnetic"}, "notes_on_the_results": {"notes": ["Part of As 4p lies far down, among the s bands, which pull its lower mark down to −13.6 eV, and can pull its centre too, which comes out at −6.35 eV, so neither is given as a value.", "Averaged over about 0.1 eV, the curve that gives the ranges' means has 0.081 at its own Fermi level, so the figures at the Fermi level depend much on how the states are smeared and sampled.", "Within 1.5 eV of the Fermi level the density of states, per eV and atom and averaged over about 0.1 eV, is highest (1.04) at the lower end of that range. Within 1.5 eV of the Fermi level it is lowest (0.010) at +1.15 eV.", "The remaining notes are on the crystal's structure and ground state.", "The Mn ions lie on a symmetry axis and, by a rough count from the net moment, may have their d level partly filled, and no run started from a Jahn–Teller distortion that alternates from ion to ion. So r²SCAN could have missed a gap that needs such a distortion, or an order of the orbitals or charges.", "The ground state's bands, in r²SCAN, touch or overlap only slightly, and that functional can close a real gap."]}, "run_times": {"this_property": ["Our DFT code, r²SCAN single point with density of states (8 atoms, 7×7×7 k-mesh, 13×13×13 k-mesh for the density of states, spin-polarised): 64 s on 16 vCPUs (AMD EPYC)."]}}